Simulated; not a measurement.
{"formula": "CdPaCl6", "space_group": "R-3", "property": "electric field gradients and quadrupole couplings", "method": {"name": "r²SCAN+rVV10", "program": "dft", "known_error": "In our tests on 74 crystals, none a known magnet or with a U, 83 quadrupole couplings lay typically 10% from the measured ones, but small ones can be far off, and in four salts with nearly degenerate d orbitals Fe's Mössbauer splittings were mostly 1.6 to 3 times too large."}, "notes": ["The gradients are for atoms at rest. Vzz is the tensor's principal value of largest size. A coupling is the size of eQVzz/h, for the isotope's tabulated quadrupole moment Q (Stone, IAEA, INDC(NDS)-0833, 2021).", "Spin–orbit coupling is left out, which can move the gradients at and beside Pa. In our tests it moved some heavy elements' by next to nothing, and Bi's in Bi₂Se₃ by over half.", "The gradients are those of the magnetic state, whose order, uneven filling of the orbitals or slight distortion can give a site a gradient or an asymmetry that the structure's symmetry forbids. Where it makes a site's atoms differ, the largest is given. An NQR line leaves out the hyperfine field of that order, which would split it.", "The remaining notes are on the crystal's structure and ground state.", "Few compounds of Pa have been made, so a missing competing phase is likelier than usual.", "A partly filled 5f shell has several states in r²SCAN, and a calculation can end in one that is up to 0.1 eV per atom above the lowest, with another gap and another ranking of the magnetic orders.", "r²SCAN puts the filled 5f levels of protactinium too high and the empty ones too low, so the real gap may be much wider than r²SCAN's, as it was by 1.5 to 2 eV in our tests of three dioxides.", "With spin–orbit coupling a gap in r²SCAN+rVV10 is usually too narrow, so it needn't be nearer the real one than the gap without.", "r²SCAN+rVV10 can choose the wrong magnetic order, or give one to a crystal that really has none."], "caution": "The crystal's structure or ground state is in some doubt; see the notes after the results.", "structure": {"cell": {"a": 6.436, "c": 18.177}, "sites": [["Cd", "3a", 0, 0, 0], ["Pa", "3b", 0, 0, 0.5], ["Cl", "18f", -0.0013, 0.3275, 0.2509]], "relaxed_in": "r²SCAN+rVV10", "starting_structure": "a calculated one from the Alexandria database"}, "values": {"sites": {"Cd": {"Vzz_1e21_V_per_m2": -0.189, "asymmetry": 0.0}, "Pa": {"Vzz_1e21_V_per_m2": null}, "Cl": {"Vzz_1e21_V_per_m2": 8.11, "asymmetry": 0.36, "Vzz_axis": "at 15° to its shortest bond (to Cd)", "isotope": "35Cl", "quadrupole_coupling_size_MHz": 16.0, "highest_NQR_line_MHz": 8.18}}}, "ground_state": {"method": "r²SCAN+rVV10", "program": "dft", "energy_above_hull_meV_per_atom": 35, "magnetic_order": "ferromagnetic", "kind_of_order_is_decided_in_this_method": false}, "notes_on_the_results": {"notes": ["In 10²¹ V/m², Vzz comes out as −3.8 (asymmetry 0.00) at Pa. That isn't given as a value, since the f shell may be partly filled, and this calculation can't be relied on for which of its orbitals are filled.", "By Löwdin's projections, Cl's p orbital along the axis of Vzz holds 1.74 electrons, and the two across it 1.85 each on average. These counts move charge from anions to cations, so they compare only between sites with like neighbours, and to about 0.03 electron. In our tests an imbalance of under 0.2 electron followed the gradient poorly.", "The remaining notes are on the crystal's structure and ground state.", "The ground state's moments on protactinium are the spins alone, without the orbital moments that spin–orbit coupling brings. The real moments on protactinium, and their order, may be quite different, or they may vanish.", "The magnetic order is undecided, since the lowest states are too close to rank with confidence.", "The gap depends on the order: in r²SCAN+rVV10 and on the same k-points, another state, with opposed spins and no net moment, has a gap that is 0.09 eV wider."]}, "run_times": {"this_property": ["r²SCAN+rVV10 single point with electric field gradients (8 atoms, 200 k-points, spin-polarised): 30 s on 16 vCPUs (Intel Xeon).", "r²SCAN+rVV10 single point (8 atoms, 200 k-points, spin-polarised): 25 s on 16 vCPUs (Intel Xeon).", "Together these used 15 vCPU-minutes."]}}